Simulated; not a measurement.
{"formula": "Sb2Se3", "space_group": "C2/m", "property": "Bader charges", "method": {"name": "r²SCAN+rVV10, with Bader's analysis of the density", "program": "our DFT code", "known_error": "In our tests on over 100 crystals, our DFT code's and VASP's mean charges of an element differed by 0.01 e in the median, and by about 0.3 e at most, in perchlorates, where our DFT code's match a calculation with all the electrons."}, "notes": ["Sites are numbered by element in the order of the structure's list, and are given only where an element's atoms differ by 0.05 e or more.", "A Bader charge is not an oxidation state: in a salt it's usually smaller, and in an alloy it also counts how the atoms share the space.", "Our own script averages the atoms' charges, and gives any maximum of the density on a bond between two like atoms of a non-metal or metalloid to those atoms.", "The values leave out spin–orbit coupling.", "The remaining notes are on the crystal's structure and ground state.", "Without spin–orbit coupling, a narrow gap in r²SCAN+rVV10 of a compound of Sb, Te, Hg or Tl can be too wide as well as too narrow."], "caution": "The crystal's structure or ground state is in some doubt; see the notes after the results.", "values": {"mean_charges_e": {"Sb": 0.97, "Se": -0.65}, "charges_of_unlike_sites_e": {"Sb1": 0.92, "Sb2": 1.02, "Se1": -0.62, "Se2": -0.68, "Se3": -0.64}, "mean_basin_volumes_Å3": {"Sb": 23.0, "Se": 30.9}}, "structure": {"cell": {"a": 14.096, "b": 4, "c": 9.913, "beta": 96.68}, "sites": [["Sb", "4i", 0.1142, 0, 0.4524], ["Sb", "4i", 0.3044, 0, 0.8632], ["Se", "4i", 0.1245, 0, 0.9616], ["Se", "4i", 0.2761, 0, 0.3452], ["Se", "4i", 0.4689, 0, 0.7088]], "relaxed_in": "r²SCAN+rVV10", "starting_structure": "a guess, made by putting other elements into another crystal's structure, and relaxing or resizing it with learned potentials"}, "ground_state": {"method": "r²SCAN+rVV10", "program": "our DFT code", "energy_above_hull_meV_per_atom": 16, "magnetic_order": "none"}, "notes_on_the_results": {"notes": ["The remaining notes are on the crystal's structure and ground state.", "The crystal lies 16 meV per atom above another structure of this formula, a measured one (COD 1537807) in space group Pnma, whose strongest bonds, judged by their lengths, form chains."]}, "run_times": {"this_property": ["Our DFT code, r²SCAN+rVV10 single point with Bader charges (10 atoms, 144 k-points): 11 s on 16 vCPUs (AMD EPYC)."]}}